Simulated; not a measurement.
{"formula": "Ag2MnInS4", "space_group": "I-4", "property": "orbital make-up of the electronic states", "method": {"name": "r²SCAN, with Löwdin's projections of the states", "program": "our DFT code", "known_error": "In our tests on 61 crystals, our DFT code and VASP agreed within 0.05 eV on a centre and 1 point on a share nine times in ten, but another choice of orbitals often changes a share by 10 to 60% of itself, and typically moves a centre by 0.1 eV, or by 0.3 for an early metal's d and 0.7 for a metal's p."}, "notes": ["Our DFT code projects the states on free atoms' orbitals, made orthogonal by Löwdin's method, and our own script averages over energy, so counts and shares are approximate.", "A shell's centre is the mean energy of the middle 80% of its filled states, over all its element's atoms, and its marks are the means around their 10% and 90% points. Its count includes its share of the bonds, so a formally empty shell has one too.", "Energies are from the Fermi level, and states are counted down to −12 eV, or −17 for In 5s, In 5p and S 3p. A shell may have gaps between its marks, so its centre is a mean and needn't be a level. Weight in a distant band can pull a mark far out, and the centre too.", "Densities of states are of both spins, and are converged to about 5%, except beside narrow peaks and in dips. Those at the Fermi level are averaged over about 0.1 eV, so beside a steep edge they take in its tail.", "The rest of the states lies in shells that aren't named, such as most elements' outer s, or in no orbital, as between the atoms. Most metals' empty p shells aren't projected on, so their neighbours' counts and shares take in part of that weight.", "These states are calculated without spin–orbit coupling, which would split In 5p.", "The remaining notes are on the crystal's structure and ground state.", "Without a U, r²SCAN can turn an insulating sulfide or selenide with moments into a metal, as r²SCAN did GaV₄S₈ in our tests, though most such metals had no gap in HSE06 either.", "r²SCAN can give a metal moments that are too large, or that the real one lacks, and can choose the wrong order."], "caution": "The crystal's structure or ground state is in some doubt; see the notes after the results.", "structure": {"cell": {"a": 5.762, "c": 11.118}, "sites": [["Ag", "2a", 0, 0, 0], ["Ag", "2c", 0, 0.5, 0.25], ["Mn", "2b", 0, 0, 0.5], ["In", "2d", 0, 0.5, 0.75], ["S", "8g", 0.2327, 0.2394, 0.6201]], "relaxed_in": "r²SCAN", "starting_structure": "a calculated one from the Alexandria database"}, "values": {"filled_shells": {"Ag 4d": {"electrons_per_atom": 9.7, "centre_eV": -3.32, "lower_mark_eV": -4.5, "upper_mark_eV": -1.3}, "Mn 3d": {"electrons_per_atom": 5.3, "centre_eV": -2.79, "lower_mark_eV": -4.4, "upper_mark_eV": -0.8}, "In 5s": {"electrons_per_atom": 1.0, "centre_eV": -6.91, "lower_mark_eV": -13.3, "upper_mark_eV": -3.4}, "In 5p": {"electrons_per_atom": 1.6, "centre_eV": null, "lower_mark_eV": null, "upper_mark_eV": -1.6}, "S 3p": {"electrons_per_atom": 4.8, "centre_eV": -3.04, "lower_mark_eV": -5.0, "upper_mark_eV": -0.7}}, "states_at_the_fermi_level_per_eV_per_atom": 0.44, "mean_states_per_eV_per_atom_in_ranges_from_the_fermi_level": {"−1.5 to 0 eV": 0.75, "−0.3 to 0 eV": 0.39, "0 to 0.3 eV": 0.31, "0 to 1.5 eV": 0.084}, "shares_at_the_fermi_level_percent": {"S 3p": 62, "Ag 4d": 17, "Mn 3d": 16, "In 5p": 1, "the rest": 4}, "states_at_the_fermi_level_per_eV_per_atom_of_its_element": {"Ag 4d": 0.3, "Mn 3d": 0.57, "In 5s": 0.008, "In 5p": 0.032, "S 3p": 0.55}}, "ground_state": {"method": "r²SCAN", "program": "our DFT code", "energy_above_hull_meV_per_atom": 45, "magnetic_order": "ferromagnetic"}, "notes_on_the_results": {"notes": ["Part of In 5p lies far down, among the s bands, which pull its lower mark down to −12.8 eV, and can pull its centre too, which comes out at −6.14 eV, so neither is given as a value.", "Within 1.5 eV of the Fermi level the density of states, per eV and atom and averaged over about 0.1 eV, is highest (1.10) at −1.20 eV. It stays above half of that from −2.12 to −0.48 eV, which reaches beyond those 1.5 eV. Unaveraged, it is under 0.002, as in a gap or a very light band, from about +0.67 to +1.62 eV.", "The remaining notes are on the crystal's structure and ground state.", "The Mn ions lie on a symmetry axis and, by a rough count from the net moment, may have their d level partly filled. Uniform strains that split it led to no clearly lower state, but no run started from a Jahn–Teller distortion that alternates from ion to ion. So r²SCAN could have missed a gap that needs such a distortion, or an order of the orbitals or charges."]}, "run_times": {"this_property": ["Our DFT code, r²SCAN single point with density of states (8 atoms, 7×7×7 k-mesh, 13×13×13 k-mesh for the density of states, spin-polarised): 74 s on 16 vCPUs (AMD EPYC)."]}}